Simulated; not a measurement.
{"formula": "Ca2ScMn6Si6", "space_group": "I4/mmm", "property": "Bader charges", "method": {"name": "r²SCAN, with Bader's analysis of the density", "program": "our DFT code", "known_error": "In our tests on over 100 crystals, our DFT code's and VASP's mean charges of an element differed by 0.01 e in the median, and by about 0.3 e at most, in perchlorates, where our DFT code's match a calculation with all the electrons."}, "notes": ["Sites are numbered by element in the order of the structure's list, and are given only where an element's atoms differ by 0.05 e or more.", "A Bader charge is not an oxidation state: in a salt it's usually smaller, and in an alloy it also counts how the atoms share the space.", "Our own script averages the atoms' charges, and gives any maximum of the density on a bond between two like atoms of a non-metal or metalloid to those atoms.", "Electrons between the atoms, as in an electride, count as an atom's unless the density has a maximum there.", "The remaining notes are on the crystal's structure and ground state.", "r²SCAN can give a metal moments that are too large, or that the real one lacks, and can choose the wrong order.", "r²SCAN's large moments on Mn made several metals' volumes over 5% too large in our tests."], "values": {"mean_charges_e": {"Ca": 1.38, "Sc": 1.61, "Mn": 0.32, "Si": -1.05}, "charges_of_unlike_sites_e": {"Mn1": 0.36, "Mn2": 0.3, "Si1": -0.97, "Si2": -1.07, "Si3": -1.1}, "mean_basin_volumes_Å3": {"Ca": 13.0, "Sc": 12.2, "Mn": 14.1, "Si": 21.5}}, "structure": {"cell": {"a": 4.021, "c": 31.179}, "sites": [["Ca", "4e", 0, 0, 0.3346], ["Sc", "2a", 0, 0, 0], ["Mn", "4d", 0, 0.5, 0.25], ["Mn", "8g", 0, 0.5, 0.0808], ["Si", "4e", 0, 0, 0.1264], ["Si", "4e", 0, 0, 0.2043], ["Si", "4e", 0, 0, 0.4629]], "relaxed_in": "r²SCAN", "starting_structure": "a calculated one, made by putting other elements into a structure from the Materials Project or the Crystallography Open Database and relaxing it with the learned potential PET-OMat"}, "ground_state": {"method": "r²SCAN", "program": "our DFT code", "energy_above_hull_meV_per_atom": 31, "magnetic_order": "antiferromagnetic"}, "run_times": {"this_property": ["Our DFT code, r²SCAN single point with Bader charges (15 atoms, 400 k-points, spin-polarised): 54 s on 16 vCPUs (AMD EPYC)."]}}